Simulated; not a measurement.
{"formula": "TlCuSe2", "space_group": "I-42d", "property": "the band gap as a Kohn–Sham gap plus an explicit derivative discontinuity", "method": {"name": "the GLLB-SC potential, starting from the crystal as relaxed in r²SCAN", "program": "GPAW 26.7.0", "run_in": "GLLB-SC", "in_general": "Kuisma and colleagues' potential (2010) models exact exchange, and jumps when an electron is added. It runs self-consistently on the ground state's structure, in any antiferromagnetic order, without spin–orbit coupling. Against measured gaps (Tran and Blaha's list, 2017), at measured cells, ours err by 0.35 eV without bias for 29 common s–p semiconductors. They average 0.8 eV too high for 19 wide-gap insulators, and 0.9 too low for four copper(I) compounds. GPAW gives the levels and the discontinuity, and our own scripts find the band edges. Any check in JDFTx uses pseudopotentials from an atomic solver of our own, since it can't read GPAW's files."}, "values": {"band_gap_in_GLLB-SC_in_eV": 0, "excess_of_the_least_direct_gap_over_the_band_gap_in_GLLB-SC_in_eV": null}, "structure": {"cell": {"a": 5.891, "c": 11.845}, "sites": [["Tl", "4a", 0, 0, 0], ["Cu", "4b", 0, 0, 0.5], ["Se", "8d", 0.2961, 0.25, 0.125]], "relaxed_in": "r²SCAN", "starting_structure": "a measured one from the Crystallography Open Database"}, "notes_on_the_results": {"notes": ["Band gap in GLLB-SC, by GPAW, on the structure that r²SCAN gave: none, or under 0.05 eV, as the valence and conduction bands touch or nearly do. The valence bands' top is at Γ, and the conduction bands' bottom at a point near k = (0, 0, 0.06). The bands cross or nearly do, for instance at Γ. It was run without spin, as the ground state has no moments, so a gap that needs moments, as a Mott insulator's does, would be missed. Here k is in the reciprocal axes of the conventional cell.", "With no gap between the Kohn–Sham levels, there is no derivative discontinuity to add.", "Band gap in r²SCAN itself, by our DFT code in the ground state: none, or under 0.05 eV, as the valence and conduction bands touch or nearly do. The valence bands' top is at Γ, and the conduction bands' bottom at a point near k = (0, 0, 0.06). The bands cross or nearly do, for instance at Γ."]}, "run_times": {"this_calculation": ["GPAW, GLLB-SC ground state and band-edge search (8 atoms, 147 k-points): 3.8 min on 16 vCPUs (AMD EPYC)."]}}